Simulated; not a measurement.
{"step": "Rh(cod)(Cp)* → Rh(cod)* + (Cp)*", "covered_by": "CO*, 12 in the cell, or 7.6 a nm²", "abbreviations": {"cod": "1,5-cyclooctadiene, C8H12", "Cp": "cyclopentadienyl, C5H5"}, "face": "Rh(111)", "about": "Part of a network of reactions for the thermal atomic layer deposition of Rh on itself. The slab was cut from the crystal at rev-vdW-DF2's lattice (a = 3.811 Å), and is 6.6 Å thick, with its lowest 50% of atoms held. In rev-vdW-DF2's tests of this slab with Cl, CO and an adatom, a finer k-mesh than the energies' moved an energy of adsorption by up to 0.01 eV (0.6%), a wider cell (where the site was the same) by 0.04 eV (2.1%), and more held layers by 0.06 eV (3.0%), where the percentages are of those energies' mean size. The clean slab has no moment in rev-vdW-DF2, but r²SCAN+rVV10 has a magnetic state that is 3 meV an atom lower, which isn't used.", "method": "Plane-wave PAW DFT in our DFT code. rev-vdW-DF2 made the structures and vibrations, from starts that learned potentials proposed, and r²SCAN+rVV10, optB88-vdW and RPBE are single points on those structures. optB88-vdW is close kin to rev-vdW-DF2, so their agreement shows little. RPBE has no dispersion, so it binds large fragments too weakly, to the slab and to each other. A star marks what is adsorbed. Energies are electronic, with no zero-point energy unless they say so. PET-MAD ran with D3 dispersion. The slab is Rh100, with its lowest 50 atoms held, in a cell of 1.57 nm² by 27.5 Å, with a dipole correction. Its k-mesh is 2×2 shifted for structures and 3×3 for energies, which are extrapolated from a Gaussian smearing of 0.2 eV. Each energy had a search for lower electronic states. rev-vdW-DF2's also tested for a magnet, and the other methods have spin only where it found one. In a bond or a structure the slab's atoms are marked (s) and the layer's (l), and z is from the slab's highest atom under the layer alone. Atoms count as bonded within 1.22 times the sum of their covalent radii plus 0.1 Å, and hollows of different stacking aren't told apart. Wavenumbers are with the slab held still, so by the reduced mass the stretch of a bond to one of its atoms is too low, by up to about half where that atom is much the lighter. The layer is held still too, so the stretch of a heavy atom's bond to one of its light atoms can be several times too low. The layer's copies are spectators, and whatever the equation names is added to them. Every structure has that same count, which stay whole on the slab but are arranged anew, and its energy is taken against the layer alone, as its own search arranged it, which needn't be the lowest way. What is added can squeeze the spectators into the rest of a small cell, which can cost more than on a wide face at this coverage. Only a metal atom that is added, bare or in a complex, may bond to spectators, and not if one of its ligands is their like. Any other bond to one counts as another species, and so as another step. Whether such a layer would form, or last at a process's temperature, isn't tested here. Each reactant and product is at its lowest found, in a cell of its own with the whole layer. But Rh(cod)(Cp)* was sought by landing the free molecule, so a lower form may lie behind a barrier. A path may pass through such a form, and the values still count from the given one.", "the_layer_alone_in_rev-vdW-DF2": {"copies_by_their_bonds": {"C to 3 Rh": 9, "C to 1 Rh": 3}}, "search": "The learned potential PET-MAD began 32 scans, tried tops in 144 further arrangements of the spectators, and refined the lowest. DFT tried 4 of its lowest paths, and a lower one may exist. Moves between sites, of the spectators too, are taken to be faster than the step.", "known_errors": ["Against 15 barriers of small molecules on Ru, Rh, Ir and NiAl, derived from measurements (three are those of functionals that match molecular beams, one of them RPBE), the mean absolute error was 0.41 eV (46% of the mean size) in rev-vdW-DF2, 0.50 (55%) in r²SCAN+rVV10, 0.35 (39%) in optB88-vdW and 0.16 (18%) in RPBE. On average rev-vdW-DF2 put the 7 from the gas 0.56 eV (77%) too low, the 5 splittings on the surface 0.29 eV (31%) too low and the 3 recombinations 0.28 eV (22%) too high. In rev-vdW-DF2, 29 differences between them of over 0.2 eV (0.87 on average) were 58% off, and 86% had the right sign. So rev-vdW-DF2 missed our pass mark (0.2 eV and 25%, with differences under 50% off and 85% right in sign). RPBE met it. Trends between faces are barely tested. No measured case had a halogen, a precursor or a large ligand, or was on Mo or a silicide.", "In all 26 whole reactions that were checked against tabulated enthalpies (of metal halides, carbonyls and RuO₄), all four methods put the way from the gaseous precursor to the film too far uphill, by a mean 1.6 to 1.9 eV a molecule (47% to 57% of the mean size). Their spread doesn't show this error, and how it's shared among the steps is unknown.", "That check is of clean faces. Among spectators only two values were checked, water's binding among O on Ru and CO's barrier to burning among O on Rh (with 0.44 of a layer, against the measured 0.5), and the mean absolute error was 0.18 eV (20% of the mean size) in rev-vdW-DF2, 0.33 (37%) in r²SCAN+rVV10, 0.18 (21%) in optB88-vdW and 0.27 (30%) in RPBE. These are too few for a pass.", "A lower arrangement may exist. A fragment that is no step's reactant has seldom had such a start.", "Of 161 random states and tops on covered faces, a search twice as long from another seed found one lower by over 0.1 eV for 29 (18%), by 1.12 eV at most, and only a higher one for 25. It found one for 1 of the 2 that had none.", "In 14 random cases with no spin in the narrower cells, VASP's r²SCAN+rVV10 gave the saddles' heights over their two ends within 0.008 eV of this program's on average (1.0% of their mean size), and 0.04 eV at worst."], "outcome": "On the lowest proposed path DFT couldn't converge this step's saddle, so the barrier is only an estimate, which may be too high or too low. The top is no stationary point: DFT relaxed it with its reacting coordinates held where PET-MAD's path was highest, and with springs on any other bond within the adsorbate that was about to part. ", "in_rev-vdW-DF2": {"apart": {"Rh(cod)(Cp)*": "C to 1 Rh (×5)"}, "at_the_top": {"bonds_to_the_slab_Å": {"C22–Rh(s)": [2.13], "C24–Rh(s)": [2.2], "C26–Rh(s)": [2.22], "C28–Rh(s)": [2.24], "C30–Rh(s)": [2.18]}, "own_bonds_Å": {"Rh1–C2": 2.11, "Rh1–C4": 2.1, "C2–C4": 1.42, "C4–C6": 1.51, "C6–C9": 1.54, "Rh1–C12": 2.11, "C9–C12": 1.52, "Rh1–C14": 2.11, "C12–C14": 1.42, "C14–C16": 1.51, "C2–C19": 1.52, "C16–C19": 1.54, "Rh1–C22": 2.41, "C22–C24": 1.48, "C24–C26": 1.43, "C26–C28": 1.47, "Rh1–C30": 2.26, "C22–C30": 1.49, "C28–C30": 1.44}, "bader_charge_e": 0.66, "bader_charges_e": {"Rh1": 0.49, "C2": -0.06, "C4": -0.06, "C6": 0.06, "C9": 0.05, "C12": -0.07, "C14": -0.07, "C16": 0.05, "C19": 0.05, "C22": -0.17, "C24": -0.08, "C26": -0.08, "C28": -0.09, "C30": -0.2}, "work_function_eV": {"the_layer_alone": 6.87, "with_it": 4.91}, "wavenumbers_cm-1": "22i 29 37 47 71 75 147 155 167 179 194 230 265 301 332 343 378 388 416 459 470 500 543 557 593 667 672 695 721 760 766 771 785 809 824 825 861 862 882 885 908 916 938 948 963 979 981 989 993 1016 1039 1057 1068 1144 1157 1171 1198 1204 1214 1224 1238 1281 1285 1286 1312 1319 1325 1348 1358 1363 1413 1423 1439 1447 1453 1468 2850 2861 2914 2916 2960 2968 2974 2987 2997 3004 3007 3012 3030 3034 3107 3115 3122", "to_the_nearest_spectators_Å": ["H15–O(l) 2.49", "H29–O(l) 2.50", "H27–O(l) 2.55"]}}, "notes": ["The clean face's top is no saddle.", "In RPBE the reactant lies above the free molecule at this structure, so barriers and rates from that state mean little there."], "doubts": ["The barrier to getting through the layer from the gas has no estimate here, and may be what limits this step."], "run_times": ["a search for a fragment's layers with the learned potential PET-MAD (162 atoms): 3,281 s on 16 vCPUs (AMD EPYC).", "anneals by molecular dynamics, and relaxations with a learned potential, and not DFT (124 atoms): 139 s on one shared H100.", "relaxations with a learned potential, and not DFT (124 atoms): 2 s on one shared H100.", "rev-vdW-DF2 relaxation of a slab in our DFT code, 4 runs (124 atoms): 182 to 451 s each on 16 vCPUs (AMD EPYC, Intel Xeon).", "rev-vdW-DF2 single point on a slab in our DFT code, with a search for lower electronic states, 4 runs (124 to 155 atoms): 228 to 2,929 s each on 16 vCPUs (Intel Xeon).", "a search for a fragment's poses with the learned potential PET-MAD (131 atoms): 1,422 s on 16 vCPUs (AMD EPYC).", "a search for a step's saddles with the learned potential PET-MAD, 2 runs (131 to 155 atoms): 4,294 to 8,562 s each on 16 vCPUs (AMD EPYC, Intel Xeon).", "a search for a fragment's poses among spectators with the learned potential PET-MAD (155 atoms): 828 s on 16 vCPUs (AMD EPYC).", "rev-vdW-DF2 search for a saddle and its ends in our DFT code, with the learned potential PET-MAD choosing the steps (155 atoms): 12,890 s on 16 vCPUs (Intel Xeon).", "r²SCAN+rVV10 single point on a slab in our DFT code, with a search for lower electronic states, 2 runs (124 to 155 atoms): 579 to 824 s each on 16 vCPUs (AMD EPYC, Intel Xeon).", "optB88-vdW single point on a slab in our DFT code, with a search for lower electronic states, 2 runs (124 to 155 atoms): 148 to 193 s each on 16 vCPUs (AMD EPYC).", "RPBE single point on a slab in our DFT code, with a search for lower electronic states, 2 runs (124 to 155 atoms): 134 to 138 s each on 16 vCPUs (AMD EPYC, Intel Xeon).", "rev-vdW-DF2 force constants of an adsorbate by finite differences in our DFT code, 6 runs (155 atoms): 1,361 to 4,929 s each on 16 vCPUs (AMD EPYC, Intel Xeon)."]}